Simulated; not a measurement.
{"formula": "BaPd3O4", "space_group": "Pm-3n", "property": "electric field gradients and quadrupole couplings", "method": {"name": "r²SCAN", "program": "dft", "known_error": "In our tests on 74 crystals, 83 quadrupole couplings of various elements lay typically 10% from the measured ones, and within 25% four times in five, though small ones can be far off."}, "notes": ["The gradients are for atoms at rest. Vzz is the tensor's principal value of largest size. A coupling is the size of eQVzz/h, for the isotope's tabulated quadrupole moment Q (Stone, IAEA, INDC(NDS)-0833, 2021)."], "caution": "The crystal's structure or ground state is in some doubt; see the notes after the results.", "values": {"sites": {"Ba": {"Vzz_1e21_V_per_m2": 0.0}, "Pd": {"Vzz_1e21_V_per_m2": null}, "O": {"Vzz_1e21_V_per_m2": -16.5, "asymmetry": 0.0, "Vzz_axis": "along ⟨111⟩", "isotope": "17O", "quadrupole_coupling_size_MHz": 10.2, "highest_NQR_line_MHz": 3.06}}}, "structure": {"cell": {"a": 5.974}, "sites": [["Ba", "2a", 0, 0, 0], ["Pd", "6c", 0.25, 0, 0.5], ["O", "8e", 0.25, 0.25, 0.25]], "relaxed_in": "r²SCAN", "starting_structure": "a calculated one from the Alexandria database"}, "ground_state": {"method": "r²SCAN", "program": "dft", "energy_above_hull_meV_per_atom": 46, "magnetic_order": "none"}, "notes_on_the_results": {"notes": ["In 10²¹ V/m², Vzz comes out as −11.1 (asymmetry 0.00) at Pd. That isn't given as a value, since it's what is left of large parts that cancel, on which our codes have disagreed.", "Among the atoms of O, Vzz lies along 4 different directions.", "By Löwdin's projections, O's p orbital along the axis of Vzz holds 1.84 electrons, and the two across it 1.52 each on average. These counts move charge from anions to cations, so they compare only between sites with like neighbours, and to about 0.03 electron. In our tests such counts followed large changes of a gradient, but not always those of about 10%.", "The remaining notes are on the crystal's structure and ground state.", "The ground state's bands, in r²SCAN, touch or overlap only slightly, and that functional can close a real gap."]}, "run_times": {"this_property": ["r²SCAN single point with electric field gradients, 2 runs (16 atoms): 24 s (500 k-points) and 37 s (864 k-points) on 4 vCPUs (Intel Xeon).", "r²SCAN single point (16 atoms, 500 k-points): 31 s on 4 vCPUs (Intel Xeon).", "Together these used 6.1 vCPU-minutes."]}}